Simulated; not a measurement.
{"formula": "SnGe(PO4)2", "space_group": "C2/m", "property": "effective masses", "method": {"name": "r²SCAN without spin–orbit coupling or phonons, as the bare bands' conductivity masses, averaged over each edge's carriers at 300 K", "program": "The DFT code and BoltzTraP2 26.3.1", "known_error": "In our tests against HSE06 with spin–orbit coupling, r²SCAN's mean masses were 8% off for the electrons of 12 semiconductors and 13% off for the holes of nine, which were mostly too light."}, "notes": ["A carrier's mass is the harmonic mean over directions.", "The distance to the next band is the least at one k-point, among the states within 0.1 eV of the edge.", "Spin–orbit coupling on its heavy atoms can change the masses markedly.", "Coordinates of k are in the reciprocal axes of the conventional cell.", "The remaining notes are on the crystal's structure and ground state.", "The gap in r²SCAN is typically 20 to 30% too narrow, by our tests."], "structure": {"cell": {"a": 7.846, "b": 5.111, "c": 7.329, "beta": 93.12}, "sites": [["Sn", "2a", 0, 0, 0], ["Ge", "2c", 0, 0, 0.5], ["P", "4i", 0.3641, 0, 0.707], ["O", "4i", 0.231, 0, 0.5475], ["O", "4i", 0.301, 0, 0.8976], ["O", "8j", 0.0214, 0.2528, 0.3136]], "relaxed_in": "r²SCAN", "starting_structure": "a calculated one from the Open Quantum Materials Database"}, "values": {"electron_mass_mₑ": 0.57, "electron_masses_by_direction_mₑ": {"at 14° from the normal to the ab plane": 0.45, "along b": 0.49, "at 14° from a": 0.99}, "electron_density_of_states_mass_mₑ": 0.58, "effective_density_of_conduction_states_at_300_K_per_cm3": 1.1e+19, "conduction_bottom_at": "zone-boundary point k = (0, 0, 0.5)", "distance_to_the_next_conduction_band_eV": 0.55, "hole_mass_mₑ": 2.6, "hole_masses_by_direction_mₑ": {"at 11° from c": 1.3, "along b": 3.2, "at 11° from the normal to the bc plane": 15}, "hole_density_of_states_mass_mₑ": 5.7, "effective_density_of_valence_states_at_300_K_per_cm3": 3.4e+20, "valence_top_at": "near k = (0, 0.48, 0.5)", "distance_to_the_next_valence_band_eV": 0.65}, "ground_state": {"method": "r²SCAN", "program": "dft", "energy_above_hull_meV_per_atom": 37, "magnetic_order": "none"}, "run_times": {"this_property": ["r²SCAN single point with band energies, 2 runs (12 atoms, 64 k-points): 8 s (bands at 1 k-point) and 11 s (bands at 105 k-points) on 4 vCPUs (AMD EPYC).", "r²SCAN single point with band energies, 4 runs (12 atoms, 64 k-points): from 9 s (bands at 257 k-points) to 13 s (bands at 320 k-points) on 16 vCPUs (AMD EPYC), summing to 43 s.", "BoltzTraP2, band interpolation and Boltzmann transport (12 atoms, 3 bands, 616 irreducible k-points): 12 s on 4 vCPUs (AMD EPYC).", "Together these used 14 vCPU-minutes."]}}